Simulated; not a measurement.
{"formula": "MgCdTe2", "space_group": "P-4m2", "property": "surface energy and band edges", "of": {"face": "(1 0 0)", "termination": "half a plane of CdTe, with MgTe at 2.30 Å beneath it as cut"}, "method": {"name": "r²SCAN+rVV10 on a slab, with HSE06 for the band edges that are marked so", "program": "dft", "known_error": "In our tests on ten faces, ionisation energies were on average 0.4 eV off in HSE06 and 0.8 in r²SCAN, and up to 1.1 and 1.7 too low (MgO), and seven faces' affinities 0.3 and 0.4 eV off on average, and up to 0.9 and 1.2; the surface energy is untested."}, "notes": ["The band edges are the crystal's own, and leave out the face's states in the gap.", "The cut leaves half of one plane on each side, and a face that ends in a whole plane can have very different values.", "The cut breaks 3.4 Cd–Te (2.83 Å) and 3.4 Mg–Te (2.78 Å) bonds per nm², for the two new faces together.", "The slab is bare and stoichiometric. A learned potential (PET-OMat) chose its cut and starting positions, from which r²SCAN+rVV10 relaxed it, with its middle held. A reconstruction may have been missed.", "The remaining notes are on the crystal's structure and ground state.", "The gap in r²SCAN+rVV10 is typically 20 to 30% too narrow, by our tests.", "With spin–orbit coupling a gap in r²SCAN+rVV10 is usually too narrow, so it needn't be nearer the real one than the gap without."], "values": {"surface_energy_J_per_m2": 0.51, "ionisation_energy_eV": 5.92, "electron_affinity_eV": 3.91, "ionisation_energy_hse06_eV": 6.16, "electron_affinity_hse06_eV": 3.79, "gap_at_face_eV": 1.85, "filled_surface_states_above_valence_top_eV": 0.16, "tensile_surface_stress_averaged_over_directions_N_per_m": 0.2, "outer_atoms_move_out_from_slab_middle_A": {"Cd": -0.65, "Te": 0.17}}, "structure": {"cell": {"a": 4.589, "c": 6.454}, "sites": [["Mg", "1a", 0, 0, 0], ["Cd", "1c", 0.5, 0.5, 0.5], ["Te", "2g", 0, 0.5, 0.2445]], "relaxed_in": "r²SCAN+rVV10", "starting_structure": "a calculated one from the Materials Project", "slab": {"atoms": 40, "thickness_A": 22.9, "surface_cell": {"a": 4.59, "b": 12.91, "gamma": 90.0}}}, "ground_state": {"method": "r²SCAN+rVV10", "program": "dft", "energy_above_hull_meV_per_atom": 3, "magnetic_order": "none"}, "notes_on_the_results": {"notes": ["The values leave out spin–orbit coupling, which takes the crystal's gap from 2.01 to 1.76 eV, and can move both band edges.", "Another cut of this face gives 0.42 J/m², as the mean of its two sides."]}, "run_times": {"this_property": ["The learned potential PET-OMat, first guess at the structure, which DFT may not use (4 atoms): 9 s on 4 vCPUs (Intel Xeon).", "The learned potential PET-OMat, screening and relaxations of candidate slabs, 3 runs (at most 128 atoms): from 26 s (1 face) to 2.3 min (12 faces) on 16 vCPUs (AMD EPYC), summing to 3.2 min.", "r²SCAN+rVV10 single point, 4 runs (cell with vacuum): from 16 s (20 atoms, 20 k-points) to 42 s (40 atoms, 12 k-points) on 16 vCPUs, summing to 2.2 min.", "r²SCAN+rVV10 single point, 13 runs: from 10 s (4 atoms, 120 k-points) to 67 s (28 atoms, 12 k-points, cell with vacuum) on 4 vCPUs, summing to 6.6 min.", "r²SCAN+rVV10 relaxation in a fixed cell, 2 runs (cell with vacuum, 4 steps): 56 s (12 atoms, 12 k-points) and 74 s (16 atoms, 9 k-points) on 4 vCPUs.", "r²SCAN+rVV10 relaxation in a fixed cell, 5 runs (cell with vacuum): from 17 s (24 atoms, 9 k-points, 5 steps) to 94 s (40 atoms, 8 k-points, 7 steps) on 16 vCPUs (AMD EPYC), summing to 3.7 min.", "r²SCAN+rVV10 relaxation in a fixed cell (28 atoms, 6 k-points, cell with vacuum, 4 steps): 4 s on one H100 GPU.", "r²SCAN+rVV10 single point with band energies, 4 runs (cell with vacuum): from 21 s (20 atoms, 20 k-points, bands at 22 k-points) to 91 s (40 atoms, 10 k-points, bands at 18 k-points) on 16 vCPUs (AMD EPYC), summing to 3.6 min.", "r²SCAN+rVV10 single point with band energies (4 atoms, 64 k-points, bands at 1 k-point): 5 s on 4 vCPUs (AMD EPYC).", "HSE06 single point with band energies (4 atoms, 64 k-points, bands at 1 k-point): 10 s on 16 vCPUs (AMD EPYC).", "HSE06 single point, 4 runs (cell with vacuum): from 1.8 min (12 atoms, 6 k-points) to 19 min (28 atoms, 4 k-points) on 16 vCPUs (AMD EPYC), summing to 28 min.", "Together these used 12 vCPU-hours and 4 s of an H100.", "These runs were for 4 cuts of its faces together."]}}